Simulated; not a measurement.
{"formula": "Mg2Rh4In2B", "space_group": "I4/mmm", "property": "relaxed structure and formation energy", "method": {"name": "r²SCAN", "program": "dft", "known_error": "On alloys and other crystals with few anions or none in our tests, it missed measured formation enthalpies by 0.05 eV per atom and volumes by 1.5% on average. Its competing phases and elements may have used any of our builds. Put on one zero, their energies agreed within 0.13 meV per atom in nine of ten, but about one magnetic run in fifty ended in another state."}, "notes": ["A learned potential took the relaxation's first steps, and DFT finished it. No distortion of lower symmetry was looked for, except any that an order of spins or orbitals brings, so the crystal may be unstable against one.", "The hull is built from a list of measured and predicted phases of these elements, in the same method. Most of those were relaxed by a learned potential and then loosely by DFT, which in a few left the potential's cell as it was.", "In our tests the cohesive energies of 22 transition metals missed by 0.4 eV per atom on average, and a compound carries its elements' errors in proportion.", "The states at the Fermi level are averaged over about 0.1 eV.", "Our list of phases has no other structure of this formula, so none was compared."], "structure": {"cell": {"a": 5.949, "c": 7.678}, "sites": [["Mg", "4e", 0, 0, 0.2971], ["Rh", "8h", 0.2404, 0.2404, 0], ["In", "4d", 0, 0.5, 0.25], ["B", "2a", 0, 0, 0]], "relaxed_in": "r²SCAN", "before_relaxation": {"source": "a calculated one from the Alexandria database", "space_group": "I4/mmm", "cell": {"a": 5.997, "c": 7.761}, "sites": [["Mg", "4e", 0, 0, 0.2958], ["Rh", "8h", 0.2407, 0.2407, 0], ["In", "4d", 0, 0.5, 0.25], ["B", "2a", 0, 0, 0]]}}, "values": {"formation_energy_eV_per_atom": -0.534, "energy_above_hull_meV_per_atom": 44, "cohesive_energy_eV_per_atom": 4.55, "band_gap_eV": 0.0, "states_at_fermi_level_per_eV_per_atom": 0.26, "unenhanced_sommerfeld_coefficient_mJ_per_K2_per_mol_of_atoms": 0.6, "density_g_per_cm3": 8.56, "volume_Å3_per_atom": 15.1, "magnetic_order": "none", "dimensions_of_bonding": 3, "is_polar": false, "nearest_neighbours_Å": {"Rh–B": 2.02, "Mg–B": 2.28, "Rh–In": 2.85}, "neighbours": {"Mg": "1 B at 2.28 Å, 8 Rh (4 at 2.68 and 4 at 3.05 Å) and 4 In at 3.00 Å", "Rh": "1 B at 2.02 Å, 4 Mg (2 at 2.68 and 2 at 3.05 Å), 4 In at 2.85 Å and 4 Rh (2 at 2.86 and 2 at 3.09 Å)", "In": "8 Rh at 2.85 Å and 4 Mg at 3.00 Å [cuboctahedron]", "B": "4 Rh at 2.02 Å and 2 Mg at 2.28 Å [BRh₄Mg₂ octahedron]"}, "shortest_distances_of_other_pairs_Å": {"Mg–Mg": 3.12, "In–In": 3.84}, "lowest_mixture_of_other_formulas": [{"formula": "Mg2Rh5InB2", "space_group": "P4/mbm", "share_of_atoms": 0.556, "formation_energy_eV_per_atom": -0.618, "structure_is_from": "Alexandria"}, {"formula": "MgRhIn", "space_group": "P4_2/mmc", "share_of_atoms": 0.267, "formation_energy_eV_per_atom": -0.513, "structure_is_from": "Alexandria"}, {"formula": "MgRh3In2", "space_group": "P-3m1", "share_of_atoms": 0.133, "formation_energy_eV_per_atom": -0.603, "structure_is_by_analogy": true}, {"formula": "RhIn3", "space_group": "P4_2/mnm", "share_of_atoms": 0.044, "formation_energy_eV_per_atom": -0.392, "structure_is_from": "the Materials Project"}], "energy_above_that_mixture_meV_per_atom": 44}, "notes_on_the_results": {"notes": ["The formation energy is relative to hcp Mg, fcc Rh, tetragonal In and α-rhombohedral B.", "No lower state came from starting with parallel spins."]}, "run_times": {"relaxation_and_ground_state": ["The learned potential PET-MAD, first guess at the structure, which DFT may not use (9 atoms): 13 s on 4 vCPUs (AMD EPYC).", "r²SCAN single point, 5 runs (9 atoms): from 9 s (75 k-points, spin-polarised) to 14 s (6×6×6 k-mesh, spin-polarised, light settings) on 4 vCPUs (AMD EPYC), summing to 55 s.", "r²SCAN relaxation (9 atoms, 7×7×7 k-mesh, 5 steps): 8 s on 16 vCPUs (AMD EPYC).", "r²SCAN single point with band energies (9 atoms, 7×7×7 k-mesh, bands at 150 k-points): 22 s on 4 vCPUs (AMD EPYC).", "Together these used 8.1 vCPU-minutes."]}}